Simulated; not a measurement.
{"formula": "AuGeAs", "space_group": "C2", "property": "point defect", "of": {"defect": "As vacancy"}, "method": {"name": "HSE06 supercell at one k-point, with the atoms held where r²SCAN left them after a search in PBEsol, and corrected for its size", "program": "VASP 6.6.1, with our DFT code for the band gap and the permittivities, and pydefect 0.10.1 for the correction", "known_error": "Seven anion vacancies' levels were 0.5 eV from measured ones on average."}, "notes": ["Charges from +3 to +1 were calculated, in a supercell of 48 atoms whose images lie 9.8 Å apart. There, at one mean-value k-point, away from Γ, VASP relaxed eight defect structures with PBEsol, and then, with r²SCAN, the best at each charge that the defect held. A relaxation stops, often at its first step in the second functional, once it is predicted to gain under 4 meV more in the first or 8 meV in the second, and that gain is counted. One that runs out of steps may have up to 50 meV left. The size correction (after Kumagai and Oba) uses a static permittivity of 16 to 35 by axis.", "VASP then ran HSE06 on one of the defect's structures and on the perfect cell, with the atoms held. Those are the states that were stable in r²SCAN or might become so, and the hybrid hasn't tested any other charge. The valence-band top is the perfect cell's highest level, moved by r²SCAN's step from its k-point to the true top, and the gap of 0.5 eV is HSE06's by our DFT code. These values leave out spin–orbit coupling, which hardly changes the ground state's gap.", "Only the nearest neighbours are listed, so longer bonds may be left out.", "A shallow level's depth isn't the hybrid's own, since the model takes its mass and permittivity from the study in r²SCAN."], "caution": "Some of these results are doubtful; see the notes after them.", "structure": {"cell": {"a": 7.51, "b": 6.267, "c": 6.338, "beta": 118.85}, "sites": [["Au", "4c", 0.2486, 0, 0.2468], ["Ge", "4c", 0.1858, 0.3693, 0.0791], ["As", "4c", 0.1853, 0.1255, 0.5851]], "relaxed_in": "r²SCAN", "starting_structure": "a calculated one from the Materials Project"}, "values": {"host_band_gap_eV": 0.45, "stable_charges": [1, 0], "further_charges_may_be_stable": true, "transition_levels": [{"charges": "+1/0", "above_valence_band_eV": 0.45, "below_conduction_band_eV": 0.0, "kind": "shallow donor"}]}, "ground_state": {"method": "r²SCAN", "program": "our DFT code", "energy_above_hull_meV_per_atom": 36, "magnetic_order": "none"}, "notes_on_the_results": {"notes": ["As the Fermi level rises through the gap, the defect's charge goes from +1 to 0. (+1/0) is shallow: no supercell had that charge, and a hydrogen-like model with a calculated band mass of 0.16 free-electron masses binds it by under 0.01 eV. No negative state was found to be stable in the gap.", "Counting from the valence-band top, the study from r²SCAN's energies, in the same gap, has (+1/0) shallow, under 0.01 eV from the conduction-band bottom by a hydrogen-like model.", "At a charge of +1, one As atom nearby moves 1.0 Å, to lie between two empty sites, and then has 2 Ge at 2.59 to 2.74 Å and 3 Au at 2.72 to 3.04 Å.", "No run was made at a charge of 0, so a deeper state there isn't ruled out. No run was made at a negative charge, since the search stops where PBEsol shows no level of the defect's own for more electrons, so such a state isn't ruled out.", "The remaining notes are on the crystal's structure and ground state.", "The crystal lies 36 meV per atom above another structure of this formula, one from our own calculations in space group Cc.", "In r²SCAN, a gap as narrow as this crystal's is often half the real one, or less."]}, "run_times": {"this_property": ["Our DFT code, r²SCAN single point (6 atoms, 75 k-points): 8 s on 4 vCPUs (AMD EPYC).", "Our DFT code, HSE06 single point with band energies, 4 runs (6 atoms, 147 k-points): from 3.0 min (bands at 9 k-points) to 5.5 min (bands at 17 k-points) on 16 vCPUs (AMD EPYC), summing to 18 min.", "Our DFT code, r²SCAN single point with band energies (6 atoms, 144 k-points, bands at 4 k-points): 12 s on 4 vCPUs (AMD EPYC).", "Our DFT code, r²SCAN DFPT Γ-point phonons, permittivity and Born charges with their ground state (6 atoms, 300 k-points, 1,690-point k-mesh for the density and further k-points of its own for the field's response): 3.8 min on 16 vCPUs (AMD EPYC).", "pydefect, finite-size charge corrections, 10 runs: 2 to 3 s each on 4 vCPUs, summing to 22 s.", "Its runs, timed or not, include those on the perfect crystal, and the semilocal search for the defect's structures."]}}